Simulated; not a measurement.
{"formula": "Sr2LaZn6", "space_group": "P6/mmm", "property": "optical response and colour of a metal", "method": {"name": "r²SCAN", "program": "dft", "known_error": "In our tests on 21 metals, its reflectance near 633 nm missed the measured one by 4 percentage points in the median, but by 19 to 28 in copper, TiN and AuAl₂, and in an earlier test by 38 in VN."}, "notes": ["The spectrum is that of independent particles, without local fields or spin–orbit coupling. The free electrons' damping isn't calculated, but taken as 0.1 eV. The transitions between bands are smeared by 0.1 eV, and their lifetimes, which would smooth peaks and dips, are left out.", "A reflectance is a flat surface's at normal incidence, and the colour is that of its mirror reflection in daylight. They and ε are means over polarisations. The film is free-standing and has that mean ε, and the sunlight is AM1.5G. The sphere is far smaller than the wavelength, and a value for a range is a mean over photon energy.", "r²SCAN misplaces the f levels of La, so the transitions from or to them are unreliable.", "The lowest plasmon is taken as the first energy at which ε₁ rises through zero with an ε₂ under 2, or under 5 if that zero is sharp. The strongest peak of energy loss can lie far higher. Over 8 eV ε₁ often grazes zero, so the plasmon can be many eV wide, and another zero could have counted. Its energy hasn't been tested against measurement."], "structure": {"cell": {"a": 7.817, "c": 4.125}, "sites": [["Sr", "2c", "1/3", "2/3", 0], ["La", "1a", 0, 0, 0], ["Zn", "6k", 0.3328, 0, 0.5]], "relaxed_in": "r²SCAN", "starting_structure": "a calculated one from the Alexandria database"}, "values": {"unscreened_plasma_energy_of_free_electrons_eV": 4.32, "least_unscreened_plasma_energy_over_polarisations_eV": 4.04, "polarisation_of_plasmon_and_onset": "along c", "lowest_plasmon_eV": 11.09, "interband_onset_eV": null, "reflectance_percent": {"450 nm": 60, "550 nm": 64, "633 nm": 71, "650 nm": 72}, "permittivity_at_633_nm": {"ε1": -11, "ε2": 8.1}, "interband_ε2": {"0.5 eV": 69, "0.75 eV": 43, "1 eV": 33, "1.25 eV": 24, "1.5 eV": 14, "2 eV": 7.6, "3 eV": 3.5, "5 eV": 5.5}, "plasmonic_quality_−ε1/ε2_at_633_nm": 1.3, "colour_CIELAB": {"L*": 85, "a*": 2, "b*": 5, "C*": 5}, "sunlight_absorbed_by_an_opaque_piece_percent": 29, "daylight_through_a_10_nm_film_percent": 46, "width_of_hyperbolic_range_eV": 0.0, "absorption_of_a_small_sphere_in_water_um2_per_um3": {"400 to 700 nm": 43, "700 to 1350 nm": 4.6}, "mean_interband_ε2_from_800_to_2500_nm": 33}, "ground_state": {"method": "r²SCAN", "program": "dft", "energy_above_hull_meV_per_atom": 21, "magnetic_order": "none"}, "notes_on_the_results": {"notes": ["The free electrons' plasma energy is 4.32 eV (4.0 across c and 4.8 along c). The plasmon is given for light polarised along c, where the crystal conducts best. That polarisation's ε₁ first rises through zero at 4.25 eV, but with an ε₂ of 3.9 that is too damped to count as a plasmon. With such a loss a zero counts only if its width is under a fifth of its energy, and this one's width is 3.31 eV. The lowest zero that is sharp, or has little loss, is the plasmon at 11.09 eV.", "Up to 8 eV, the mean ε₂ of the transitions between bands has a local peak of 5.7 at 4.2 eV. For light polarised along c, the ε₂ of the transitions between bands is already over 1 at 0.3 eV, the lowest energy that is looked at, so no onset is given. A clear window, in which it stays under 1 just above the plasmon, is looked for only where the plasmon lies under 5 eV.", "At 633 nm, by axis, ε is −13 + 8.5i across c and −6.1 + 7.4i along c. Depending on the polarisation, it reflects 76% across c and 60% along c, a contrast of 16 points.", "Between 0.5 and 5 eV, a small sphere of it in water absorbs with its most prominent peak at 2.97 eV, where its cross-section for each volume is 98 μm² per μm³ and ε is −3.2 + 2.6i for the polarisation that absorbs most. The sphere's plasmon needs ε₁ near −3.5 and a small ε₂.", "From 4.25 eV to 5.05 eV, ε₁ is negative for one polarisation and positive for another, and that is the widest of several such stretches. But to count as hyperbolic it has to be larger in size than ε₂ in both, and no such range is 0.05 eV wide. Within that stretch it comes nearest at 4.48 eV, where ε is −1.3 + 6.1i across c and 0.62 + 4.1i along c."]}, "run_times": {"this_property": ["r²SCAN single point with independent-particle optics (9 atoms, 396 k-points, 83 empty bands): 19 min on 4 vCPUs (AMD EPYC)."]}}